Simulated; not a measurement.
{"formula": "LaZnSbO", "space_group": "P4/nmm", "property": "refractive index and optical absorption", "method": {"name": "r²SCAN with spin–orbit coupling, by independent particles, with the shift that would give HSE06's gap without the coupling, and without excitons, local fields or phonons", "program": "dft"}, "notes": ["Optical spectrum by independent particles, in the DFT code with r²SCAN and spin–orbit coupling, on the structure that r²SCAN relaxed, without excitons, local fields or phonons. Each transition is smeared by 0.1 eV, which limits how well an onset is placed.", "The remaining notes are on the crystal's structure and ground state.", "With spin–orbit coupling a gap in r²SCAN is usually too narrow, so it needn't be nearer the real one than the gap without."], "caution": "Some of these results are doubtful; see the notes after them.", "values": {"refractive_index_at_589_nm": null, "onset_of_direct_absorption_at_1_per_μm_eV": null}, "structure": {"origin_choice": 2, "cell": {"a": 4.227, "c": 9.605}, "sites": [["La", "2c", 0.25, 0.25, 0.3797], ["Zn", "2a", 0.75, 0.25, 0], ["Sb", "2c", 0.25, 0.25, 0.8226], ["O", "2b", 0.75, 0.25, 0.5]], "relaxed_in": "r²SCAN", "starting_structure": "a calculated one from the Materials Project"}, "ground_state": {"method": "r²SCAN", "program": "dft", "energy_above_hull_meV_per_atom": 0, "magnetic_order": "none"}, "notes_on_the_results": {"notes": ["Since the unshifted direct gap with the coupling is so narrow, none of the figures in these notes is given as a value.", "Every transition is moved up by 0.38 eV, which without the coupling would make the least direct gap 0.58 eV, as in HSE06. The coupling narrows r²SCAN's least direct gap by 0.20 eV, to 0.01 eV, which the shift makes 0.39 eV. It narrows r²SCAN's band gap by 0.20 eV, and the same change turns the 0.58 eV in HSE06 into 0.39 eV.", "Averaged over polarisations, absorption reaches 1 per μm (10⁴ cm⁻¹) at 1.90 eV, which is 1.51 eV above the band gap of 0.39 eV, and 10 per μm at 2.64 eV. At 589 nm (2.10 eV) it is 2.2 per μm. Direct absorption that is under 1 per μm, but can still matter in a thick piece, begins at the least direct gap of 0.39 eV.", "Some polarisation reaches 1 per μm at 1.86 eV, and at 2.37 eV all of them do, a spread of 0.51 eV. By axis, it is first reached at 1.86 eV across c and 2.37 eV along c.", "Up to 7 eV, the mean ε₂ has a peak of 23 at 4.1 eV.", "With the ions held, the mean permittivity is 10.24 in the static limit, for a long-wave index of 3.20 and a birefringence of 0.171. At 589 nm the mean refractive index is 3.80 (3.93 across c and 3.53 along c), with a birefringence of 0.400. That photon's energy lies above the direct gap, so the index there is the real part of a complex one, and can change fast with the wavelength. The mean index rises by 0.5012 from 656 to 486 nm, for an Abbe number of 5.6, which doesn't count, since the crystal absorbs at or near those wavelengths.", "Sunlight (AM1.5G) offers 67.1 mA/cm² above the band gap of 0.39 eV, of which a film 500 nm thick on a mirror, with no reflection at its front, absorbs 19.0. With only the radiative loss of a perfect absorber with that gap, the film's efficiency would be 2.0%.", "Without the coupling, by the same functional and shift, absorption would reach 1 per μm at 2.03 eV, which is 1.45 eV above its band gap of 0.58 eV; the spread between polarisations would be 0.51 eV; at 589 nm the absorption would be 2.1 per μm and the index 3.83; the film's efficiency would be 3.9%.", "The shift exceeds the unshifted direct gap with the coupling, so the strength of the absorption near the edge is uncertain. With the coupling the unshifted direct gap is under 0.15 eV. In this sum one k-point at so narrow a gap stands for its whole cell of the mesh, or is missed, so the absorption near the edge and the permittivity can be out several times over. r²SCAN misplaces the f levels of La, so the transitions from or to them are unreliable.", "The remaining notes are on the crystal's structure and ground state.", "In r²SCAN, a gap as narrow as this crystal's is often half the real one, or less."], "on_the_method": {"known_error": "Our tests don't cover a spectrum that fails its checks."}}, "run_times": {"this_property": ["r²SCAN single point (8 atoms, 64 k-points): 3 s on 4 vCPUs (AMD EPYC).", "HSE06 single point (8 atoms, 147 k-points): 30 s on 16 vCPUs (AMD EPYC).", "HSE06 single point with band energies, 5 runs (8 atoms, 147 k-points): from 73 s (bands at 5 k-points) to 2.4 min (bands at 9 k-points) on 16 vCPUs (AMD EPYC), summing to 8.9 min.", "r²SCAN+SOC single point with band energies (8 atoms, 100 k-points, with a search for the band edges): 1.9 min on 16 vCPUs (AMD EPYC).", "r²SCAN+SOC ground state and band symmetries (8 atoms, 144 k-points): 29 s on 16 vCPUs (AMD EPYC).", "r²SCAN+SOC single point with independent-particle optics (8 atoms, 128 k-points, 3,456-point k-mesh for the optics, 114 empty bands): 10 min on 16 vCPUs (AMD EPYC).", "r²SCAN single point with independent-particle optics (8 atoms, 128 k-points, 3,456-point k-mesh for the optics, 57 empty bands): 48 s on 16 vCPUs (AMD EPYC).", "r²SCAN single point with independent-particle optics (8 atoms, 196 k-points, 57 empty bands): 2.2 min on 4 vCPUs (AMD EPYC).", "Together these used 6.3 vCPU-hours."]}}